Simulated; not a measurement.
{"formula": "UO2", "space_group": "Fm-3m", "property": "relaxed structure and ground state", "method": {"name": "PBEsol", "program": "dft", "in_general": "The crystal is relaxed with density functional theory in a plane-wave PAW code, using PBEsol, a GGA functional, with spin. DFT starts from a learned potential's guess (PET-MAD or PET-OMat) where that lies near the starting structure, and from the starting structure too where the guess goes far. A few collinear magnetic orders are tried wherever a moment survives, and the relaxation keeps the starting symmetry unless such an order lowers it. All this is at 0 K, for perfectly ordered crystals, without zero-point energy, spin–orbit coupling, a Hubbard U or long-range dispersion forces.", "caveats": ["The moments on uranium are the spins alone, without the orbital moment, which opposes the spin and is usually as large or larger. The real moments on uranium, and their order, may be quite different, or they may vanish.", "The ground state's runs didn't search the filling of the open d or f shell, so a state of lower energy, perhaps with a gap, may have been missed."]}, "notes": ["The moments on uranium are the spins alone, without the orbital moment, which opposes the spin and is usually as large or larger. The real moments on uranium, and their order, may be quite different, or they may vanish.", "Uranium has no stable isotope, so this crystal is radioactive."], "caution": "Some of these results are doubtful; see the notes after them.", "values": {"volume_Å3_per_atom": 12.8, "density_g_per_cm3": 11.68, "formation_energy_eV_per_atom": -3.263, "band_gap_eV": 0.0, "magnetic_order": "ferromagnetic", "net_spin_moment_μB_per_formula_unit": 2.0, "largest_atomic_spin_moment_μB": 1.62}, "structure": {"cell": {"a": 5.355}, "sites": [["U", "4a", 0, 0, 0], ["O", "8c", 0.25, 0.25, 0.25]], "relaxed_in": "PBEsol", "starting_structure": "a measured one from the Crystallography Open Database", "before_relaxation": {"space_group": "Fm-3m", "cell": {"a": 5.468}, "sites": [["U", "4a", 0, 0, 0], ["O", "8c", 0.25, 0.25, 0.25]]}}, "measured": ["Measured at an unlisted temperature: a = 5.468 Å (Wyckoff, Crystal Structures, volume 1, 1963; COD 9009049). The relaxed volume is 6.1% smaller."], "notes_on_the_results": {"notes": ["Relaxed UO₂: space group Fm-3m, 3 atoms in the primitive cell, 12.80 Å³ per atom, 11.68 g/cm³", "Neighbours: U has 8 O at 2.32 Å [UO₈ cube]. O has 4 U at 2.32 Å. The shortest U–U distance is 3.79 Å.", "Formation energy: −3.263 eV per atom, from α-U (space group Cmcm) and O₂ molecules.", "Magnetism: ferromagnetic, with a net moment of 2.00 μB per formula unit (μ₀M = 0.607 T). The moments within atomic spheres, whose radii are about 0.4 of each atom's shortest bond and so grow with it, are U 1.62, O −0.03 μB.", "This is the lowest state found from 15 collinear starts. On the structure relaxed from parallel spins, rougher runs with fewer k-points give the states these energies in meV per U, by the share of U–U pairs that are opposed: parallel, 0; 1/4 at 3.79 Å and half at 5.36 Å, +45; 1/3 at 3.79 Å and 1/3 at 5.36 Å, +68; half at 3.79 Å and all at 5.36 Å (1.2 μB on U), +93. With each relaxed and with the full k-points, the best other state of short period lies 86 meV per U higher. An order that turns over less often, as with two layers up and two down, or unevenly, as with one spin in four, lies closer to parallel spins, at +43 meV per U with the full k-points, but isn't counted as the best other state. At least one more order whose period is longer than the shortest in its direction lies closer too, and isn't counted either. The list leaves out further states, from +134 up.", "The fillings of the 5f orbitals in these states weren't compared, so some of the difference between them may not be a coupling of the spins. A test from parallel spins can end in the filling that they have here, and so can't rule that out.", "Band gap (PBEsol): none, so it is a metal. The density of states at the Fermi level, averaged over about 0.1 eV, is 1.64 per eV per atom. Its spin polarisation is 100%, in favour of the majority spin. It is a half-metal: the minority spin has a gap of 3.91 eV, with the Fermi level 3.65 eV above the gap's lower edge. But PBEsol puts the filled 5f levels of uranium too high and the empty ones too low, which can close a gap, and makes what is said of the two spins unreliable. Such salts are usually insulators, so the real crystal may well have a gap."], "on_the_method": {"caveats": ["Band gap (PBEsol): none, so it is a metal. The density of states at the Fermi level, averaged over about 0.1 eV, is 1.64 per eV per atom. Its spin polarisation is 100%, in favour of the majority spin. It is a half-metal: the minority spin has a gap of 3.91 eV, with the Fermi level 3.65 eV above the gap's lower edge. But PBEsol puts the filled 5f levels of uranium too high and the empty ones too low, which can close a gap, and makes what is said of the two spins unreliable. Such salts are usually insulators, so the real crystal may well have a gap."]}}, "run_times": {"this_calculation": ["PBEsol single point, 19 runs: from 1 s (3 atoms, 6×6×6 k-mesh, spin-polarised) to 25 s (12 atoms, 675 k-points, spin-polarised) on 4 vCPUs (AMD EPYC), summing to 1.7 min.", "PBEsol relaxation, 3 runs (spin-polarised): from 5 s (3 atoms, 1,024 k-points, 4 steps) to 11 s (6 atoms, 500 k-points, 6 steps) on 4 vCPUs (AMD EPYC), summing to 26 s.", "PBEsol relaxation (12 atoms, 256 k-points, spin-polarised, 7 steps): 12 s on 16 vCPUs (AMD EPYC).", "PBEsol single point with band energies, 3 runs (3 atoms, 5,488 k-points, spin-polarised): from 6 s (bands at 31 k-points) to 9 s (bands at 177 k-points) on 4 vCPUs (AMD EPYC), summing to 21 s.", "Together these used 13 vCPU-minutes."]}}